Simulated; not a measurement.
{"formula": "KTl2Sb", "space_group": "Cmcm", "property": "Bader charges", "method": {"name": "r²SCAN+rVV10, with Bader's analysis of the density", "program": "our DFT code", "known_error": "In our tests on over 100 crystals, our DFT code's and VASP's mean charges of an element differed by 0.01 e in the median, and by about 0.3 e at most, in perchlorates, where our DFT code's match a calculation with all the electrons."}, "notes": ["A Bader charge is not an oxidation state: in a salt it's usually smaller, and in an alloy it also counts how the atoms share the space.", "Our own script averages the atoms' charges, and gives any maximum of the density on a bond between two like atoms of a non-metal or metalloid to those atoms.", "Electrons between the atoms, as in an electride, count as an atom's unless the density has a maximum there.", "The values leave out spin–orbit coupling."], "caution": "The crystal's structure or ground state is in some doubt; see the notes after the results.", "structure": {"cell": {"a": 4.795, "b": 12.356, "c": 9.104}, "sites": [["K", "4c", 0, 0.0706, 0.25], ["Tl", "8f", 0, 0.3657, 0.0467], ["Sb", "4c", 0, 0.7848, 0.25]], "relaxed_in": "r²SCAN+rVV10", "starting_structure": "a calculated one from the Open Quantum Materials Database"}, "values": {"mean_charges_e": {"K": 0.77, "Tl": -0.01, "Sb": -0.74}, "mean_basin_volumes_Å3": {"K": 22.7, "Tl": 36.4, "Sb": 39.3}}, "ground_state": {"method": "r²SCAN+rVV10", "program": "our DFT code", "energy_above_hull_meV_per_atom": 20, "magnetic_order": "none"}, "notes_on_the_results": {"notes": ["The remaining notes are on the crystal's structure and ground state.", "Learned potentials relaxed some other structures of this formula and put them higher, and DFT didn't calculate them, so one may still be lower."]}, "run_times": {"this_property": ["Our DFT code, r²SCAN+rVV10 single point with Bader charges (8 atoms, 384 k-points): 18 s on 16 vCPUs (Intel Xeon)."]}}